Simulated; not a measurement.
{"material": "Fm-3m Th(111) on Pm-3m Fe₄N(111)", "family": "joints between two conductors", "design": {"substrate": "Fe4N", "film": "Th", "fit": 1}, "method": "One abrupt interface between two stoichiometric slabs in vacuum, at 0 K, with the film strained to the substrate. Indices are on the axes of each space group's standard setting. Each crystal was relaxed beforehand in r²SCAN+rVV10 in VASP. The learned potential PET-MAD ranked its faces and endings, and with D3 chose the arrangement, and but for magnetic metals and some other magnets set the film's thinning and inner displacements and each slab's far face, which DFT holds as they are. r²SCAN+rVV10 in our DFT code (PAW, 480 eV, dipole correction) relaxed up to 6 Å on each side of the interface, and the same atoms of each slab alone, for up to three pairs of endings. The values are those of the pair with the highest work of separation less the cost of its two cuts, which is the potential's less what the bare slabs gain in DFT.", "check_against_measurements": {"summary": "The works were compared with published values for 30 pairs. The 6 pairs of solid elements, whose values rest on estimated surface energies, were 0.27 J/m² off (root mean square), but the 24 of a metal on a carbide, nitride or boride, mostly measured as liquid drops and then raised by 28% (the median by which the solid metals' calculated surface energies exceed their liquids' measured surface tensions), were 1.3 J/m² too high on average, and their differences hardly beat predicting none (1.15 against 1.26 J/m²). The work functions of 41 faces, nearly all of elements, were 0.31 eV off, and 0.11 eV too low on average. Works between other compounds, and the distance, are unchecked. About a fifth of the library was added after this comparison: most of its magnets, ordered alloys and semimetals, every crystal of over 24 atoms, and those with Pr, Nd or a noble gas.", "properties": {"work of separation": {"bar": "missed, with an error in a change of 1.18 J/m², against a bar of 0.45 and 1.44 for predicting no change", "least_change_taken_as_resolved": "1.45 J/m²"}, "contact potential": {"bar": "missed, with an error in a change of 0.41 eV, against a bar of 0.30 and 0.82 for predicting no change", "least_change_taken_as_resolved": "0.45 eV"}}}, "warnings": ["r²SCAN often makes a magnetic metal's moments too large, as it may Fe₄N's.", "Nothing tests how far the two crystals would react in time, or whether this interface could be grown. Other faces, endings or oxygen contents can give very different values."], "caution": "Some of these results are doubtful; see the notes after them.", "substrate": {"formula": "Fe4N", "space_group": "Pm-3m", "lattice_lengths_A": [3.789, 3.789, 3.789], "face": "(111)", "cells_in_the_ending": 1, "outer_planes_before_relaxing": "N, Fe₄ at 1.1 Å, N at 2.2 Å", "on_the_relaxed_bare_face": "each element's outermost atom lies at a depth of 0.0 Å for N and 1.0 Å for Fe", "bare_work_function_eV": 5.66}, "film": {"formula": "Th", "space_group": "Fm-3m", "lattice_lengths_A": [5.022, 5.022, 5.022], "face": "(111)", "cells_in_the_ending": 1, "outer_planes_before_relaxing": "Th, Th at 2.9 Å", "note": "The lattice lengths are the unstrained crystal's, and the bare levels the strained film's.", "bare_work_function_eV": 3.59}, "fit": "7 cells of Th(111) on 3 of Fe₄N(111), with [2-31] along [1-21], in 74.6 Å² and 118 atoms; the film is strained by −1.2% and −1.2% in the plane and +0.9% along its normal", "values": {"work_of_separation_J_per_m2": 3.64, "shortest_distance_across_A": 2.13, "contact_potential_eV": -2.07}, "standard_errors": {"work_of_separation_J_per_m2": 0.11, "contact_potential_eV": 0.42, "shortest_distance_across_A": 0.29}, "definitions": {"work_of_separation_J_per_m2": "The energy to part the interface into two relaxed slabs, with the film still strained.", "shortest_distance_across_A": "The shortest distance between an atom of the substrate and one of the film.", "contact_potential_eV": "The film's work function less the substrate's, on the bare faces that join.", "standard_errors": "Rough allowances for tied endings, a field in a slab, charge in r²SCAN's bands or a semimetal's gap on the k-mesh. They aren't statistical, and leave out the method's own error."}, "search": ["the learned potential PET-MAD, with D3's dispersion, relaxed 32 placings of 2 pairs of endings, and has a work of separation of 4.20 J/m² for this one", "Fe₄N ends, before relaxing and in one cell of its face, in N, Fe₄ at 1.1 Å, N at 2.2 Å", "the potential has no spin, and was given Cr in place of Fe", "in the search, magnetic Fe₄N kept its bulk's structure throughout"], "other_endings": ["in the same DFT with Fe₄N ending in Fe₄, N at 1.1 Å, Fe₄ at 2.2 Å, which ranks 0.26 J/m² behind: contact potential −1.22 eV and work of separation 3.42 J/m², with a bare work function of 4.81 eV for Fe₄N and Th–Fe nearest across (its joined cell's furthest atom, of Fe, moved 0.43 Å; less sure, for an unsettled relaxation)", "another pair of endings ties with the first, in this ranking or in the potential's alone, so its values could have come first"], "bonding": "shortest distance across 2.13 Å (Th–N, the film's atom first); contacts within 1.17 times their covalent radii and 0.7 Å of both atoms' shortest: Th–N 9.4 per nm² at 2.13–2.51 Å, Th–Fe 12.1 per nm² at 2.86–3.09 Å", "magnetism": ["bulk Fe₄N is ferromagnetic, with 2.7 to 3.1 µB on Fe and 10.9 µB for each formula unit, which came lowest from 6 collinear starts in VASP's r²SCAN before it was relaxed, by 132 meV for each magnetic atom; longer and non-collinear orders weren't tried, and the real crystal's may differ", "in our DFT code's spheres, which differ from VASP's, its magnetic atoms nearest the interface have 2.3 to 3.0 µB on Fe, against 2.6 to 3.1 µB on Fe at the bare face; inside the slab they have 2.5 to 3.1 µB on Fe", "with spins started as in the bulk, the joined cell has 197.9 µB, and its parts 200.5"], "moments_of_the_structures_atoms_bohr_magnetons": [3.18, 2.8, 2.8, 2.8, 0.05, 3.12, 2.5, 2.5, 2.51, 0.08, 3.11, 2.52, 2.53, 2.52, 0.08, 3.12, 2.54, 2.54, 2.51, 0.07, 3.11, 2.53, 2.51, 2.49, 0.04, 2.98, 2.49, 2.48, 2.5, 0.05, 3.18, 2.8, 2.8, 2.8, 0.05, 3.12, 2.5, 2.51, 2.5, 0.08, 3.11, 2.52, 2.52, 2.52, 0.08, 3.12, 2.52, 2.53, 2.53, 0.07, 3.12, 2.5, 2.49, 2.54, 0.04, 2.97, 2.38, 2.41, 2.38, 0.05, 3.18, 2.8, 2.8, 2.8, 0.05, 3.12, 2.5, 2.5, 2.5, 0.08, 3.11, 2.53, 2.54, 2.53, 0.09, 3.12, 2.51, 2.5, 2.53, 0.07, 3.14, 2.49, 2.53, 2.5, 0.04, 2.97, 2.31, 2.32, 2.31, 0.03, 0.1, 0.0, 0.04, -0.06, 0.08, -0.0, 0.03, -0.06, 0.07, 0.01, 0.03, -0.06, 0.07, 0.0, 0.04, 0.01, 0.11, 0.0, 0.03, -0.05, 0.1, 0.0, 0.04, -0.05, 0.07, 0.0, 0.07, -0.06], "structure": {"cell_A": [[0.0, 9.282, 0.0], [-8.039, -4.641, 0.0], [0.0, 0.0, 35.84]], "symbols": "Fe Fe Fe Fe N Fe Fe Fe Fe N Fe Fe Fe Fe N Fe Fe Fe Fe N Fe Fe Fe Fe N Fe Fe Fe Fe N Fe Fe Fe Fe N Fe Fe Fe Fe N Fe Fe Fe Fe N Fe Fe Fe Fe N Fe Fe Fe Fe N Fe Fe Fe Fe N Fe Fe Fe Fe N Fe Fe Fe Fe N Fe Fe Fe Fe N Fe Fe Fe Fe N Fe Fe Fe Fe N Fe Fe Fe Fe N Th Th Th Th Th Th Th Th Th Th Th Th Th Th Th Th Th Th Th Th Th Th Th Th Th Th Th Th", "substrate_atoms": 90, "positions_from_the_learned_potential_A": [[-5.36, 0.0, 6.8], [-4.02, 2.32, 6.8], [-2.68, 0.0, 6.8], [-6.7, 2.32, 6.8], [-5.36, 3.09, 7.9], [-2.68, 1.55, 8.99], [-6.7, 3.87, 8.99], [-5.36, 1.55, 8.99], [-4.02, 3.87, 8.99], [-5.36, 0.0, 10.09], [-5.36, 3.09, 11.18], [-1.34, 0.77, 11.18], [-2.68, 3.09, 11.18], [-4.02, 0.77, 11.18], [-2.68, 1.55, 12.27], [-5.36, 0.0, 13.37], [-4.02, 2.32, 13.37], [-2.68, 0.0, 13.37], [-6.7, 2.32, 13.37], [-5.36, 3.09, 14.46], [-2.68, 1.55, 15.56], [-6.7, 3.87, 15.56], [-5.36, 1.55, 15.56], [-4.02, 3.87, 15.56], [-5.36, 0.0, 16.65], [-5.36, 3.09, 17.74], [-1.34, 0.77, 17.74], [-2.68, 3.09, 17.74], [-4.02, 0.77, 17.74], [-2.68, 1.55, 18.84], [-0.0, 0.0, 6.8], [-6.7, -2.32, 6.8], [-5.36, 4.64, 6.8], [-1.34, 2.32, 6.8], [-0.0, 3.09, 7.9], [-5.36, -3.09, 8.99], [-1.34, 3.87, 8.99], [-0.0, 1.55, 8.99], [-6.7, -0.77, 8.99], [-0.0, 0.0, 10.09], [-8.04, -1.55, 11.18], [-4.02, 5.41, 11.18], [-5.36, -1.55, 11.18], [-6.7, -3.87, 11.18], [-5.36, -3.09, 12.27], [-0.0, 0.0, 13.37], [-6.7, -2.32, 13.37], [-5.36, 4.64, 13.37], [-1.34, 2.32, 13.37], [-8.04, -1.55, 14.46], [-5.36, -3.09, 15.56], [-1.34, 3.87, 15.56], [-8.04, -3.09, 15.56], [-6.7, -0.77, 15.56], [-0.0, 0.0, 16.65], [0.0, 3.09, 17.74], [-4.02, 5.41, 17.74], [-5.36, -1.55, 17.74], [-6.7, -3.87, 17.74], [-5.36, -3.09, 18.84], [-2.68, 4.64, 6.8], [-1.34, 6.96, 6.8], [-0.0, 4.64, 6.8], [-4.02, -2.32, 6.8], [-2.68, -1.55, 7.9], [-8.04, 1.55, 8.99], [-4.02, -0.77, 8.99], [-2.68, 6.19, 8.99], [-1.34, 8.51, 8.99], [-2.68, 4.64, 10.09], [-2.68, -1.55, 11.18], [-6.7, 0.77, 11.18], [0.0, 7.74, 11.18], [-1.34, 5.41, 11.18], [-8.04, 1.55, 12.27], [-2.68, 4.64, 13.37], [-1.34, 6.96, 13.37], [-0.0, 4.64, 13.37], [-4.02, -2.32, 13.37], [-2.68, -1.55, 14.46], [0.0, 6.19, 15.56], [-4.02, -0.77, 15.56], [-2.68, 6.19, 15.56], [-1.34, -0.77, 15.56], [-2.68, 4.64, 16.65], [-2.68, -1.55, 17.74], [-6.7, 0.77, 17.74], [-0.0, 7.74, 17.74], [-1.34, 5.41, 17.74], [0.0, 6.19, 18.84], [-2.75, 6.2, 29.04], [-4.24, 4.86, 26.29], [-6.48, 2.94, 23.49], [-6.78, 4.84, 20.4], [-7.34, 2.22, 29.04], [-0.8, 5.52, 26.29], [-3.08, 3.53, 23.33], [-3.33, 5.68, 20.38], [-0.45, 3.55, 29.04], [-1.95, 2.2, 26.29], [-4.28, 0.24, 23.32], [-4.49, 2.29, 20.32], [-3.9, 2.88, 29.04], [-5.39, 1.54, 26.29], [-7.7, -0.53, 23.4], [-7.85, 1.7, 20.94], [-5.05, -0.43, 29.04], [-6.54, -1.77, 26.29], [-0.82, 0.83, 23.33], [-1.1, 2.89, 20.29], [-6.19, 5.54, 29.04], [-7.69, 4.19, 26.29], [-2.03, 6.85, 23.42], [-2.28, -0.41, 20.3], [-1.6, 0.23, 29.04], [-3.09, -1.11, 26.29], [-5.39, -3.09, 23.38], [-5.79, -1.06, 20.37]], "relaxed_positions_A": [[-5.36, 0.0, 6.8], [-4.02, 2.32, 6.8], [-2.68, 0.0, 6.8], [-6.7, 2.32, 6.8], [-5.36, 3.09, 7.9], [-2.68, 1.55, 8.99], [-6.7, 3.87, 8.99], [-5.36, 1.55, 8.99], [-4.02, 3.87, 8.99], [-5.36, 0.0, 10.09], [-5.36, 3.09, 11.18], [-1.34, 0.77, 11.18], [-2.68, 3.09, 11.18], [-4.02, 0.77, 11.18], [-2.68, 1.55, 12.27], [-5.33, 0.01, 13.36], [-4.03, 2.31, 13.37], [-2.63, -0.01, 13.36], [-6.7, 2.29, 13.38], [-5.4, 3.08, 14.46], [-2.65, 1.57, 15.55], [-6.78, 3.86, 15.56], [-5.33, 1.55, 15.61], [-4.06, 3.82, 15.54], [-5.25, -0.01, 16.7], [-5.56, 3.08, 17.65], [-1.35, 0.93, 17.79], [-2.8, 3.02, 17.79], [-3.87, 0.71, 17.82], [-2.66, 1.57, 19.11], [0.0, 0.0, 6.8], [-6.7, -2.32, 6.8], [-5.36, 4.64, 6.8], [-1.34, 2.32, 6.8], [0.0, 3.09, 7.9], [-5.36, -3.09, 8.99], [-1.34, 3.87, 8.99], [0.0, 1.55, 8.99], [-6.7, -0.77, 8.99], [0.0, 0.0, 10.09], [-8.04, -1.55, 11.18], [-4.02, 5.41, 11.18], [-5.36, -1.55, 11.18], [-6.7, -3.87, 11.18], [-5.36, -3.09, 12.27], [0.01, -0.0, 13.36], [-6.71, -2.29, 13.34], [-5.38, 4.62, 13.34], [-1.34, 2.35, 13.35], [-8.03, -1.51, 14.46], [-5.37, -3.09, 15.45], [-1.36, 3.88, 15.57], [-8.06, -3.07, 15.5], [-6.63, -0.71, 15.53], [-0.03, 0.07, 16.7], [0.09, 3.24, 17.55], [-4.24, 5.21, 17.67], [-5.07, -1.67, 17.6], [-6.76, -3.59, 17.65], [-5.36, -3.07, 18.94], [-2.68, 4.64, 6.8], [-1.34, 6.96, 6.8], [0.0, 4.64, 6.8], [-4.02, -2.32, 6.8], [-2.68, -1.55, 7.9], [-8.04, 1.55, 8.99], [-4.02, -0.77, 8.99], [-2.68, 6.19, 8.99], [-1.34, 8.51, 8.99], [-2.68, 4.64, 10.09], [-2.68, -1.55, 11.18], [-6.7, 0.77, 11.18], [0.0, 7.74, 11.18], [-1.34, 5.41, 11.18], [-8.04, 1.55, 12.27], [-2.71, 4.64, 13.37], [-1.33, 6.94, 13.38], [-0.02, 4.65, 13.37], [-4.0, -2.3, 13.34], [-2.65, -1.58, 14.47], [-0.02, 6.16, 15.64], [-3.93, -0.71, 15.52], [-2.73, 6.14, 15.58], [-1.32, -0.79, 15.59], [-2.75, 4.58, 16.7], [-2.58, -1.7, 17.65], [-6.59, 0.73, 17.84], [-0.05, 7.82, 17.85], [-1.42, 5.33, 17.85], [0.0, 6.16, 18.63], [-3.41, 5.57, 29.01], [-4.9, 4.23, 26.26], [-6.46, 2.94, 23.48], [-6.81, 4.83, 20.38], [-8.0, 1.59, 29.01], [-1.46, 4.89, 26.26], [-3.0, 3.6, 23.35], [-3.38, 5.65, 20.38], [-1.11, 2.92, 29.01], [-2.6, 1.58, 26.26], [-4.17, 0.26, 23.38], [-4.59, 2.22, 20.42], [-4.56, 2.26, 29.01], [-6.05, 0.91, 26.26], [-7.59, -0.41, 23.45], [-7.98, 1.61, 20.76], [-5.7, -1.06, 29.01], [-7.2, -2.4, 26.26], [-0.71, 0.95, 23.34], [-1.1, 2.96, 20.35], [-6.85, 4.91, 29.01], [-8.35, 3.57, 26.26], [-1.87, 6.9, 23.49], [-2.24, -0.42, 20.41], [-2.26, -0.4, 29.01], [-3.75, -1.74, 26.26], [-5.3, -3.05, 23.36], [-5.76, -1.08, 20.37]], "largest_force_eV_per_A": 0.083}, "notes_on_the_results": {"warnings": ["Relaxation hadn't settled in the joined cell (0.08 eV/Å)."]}, "run_times": ["structure search with the learned potential PET-MAD and D3 (118 atoms): 183 s on 16 vCPUs (Intel Xeon).", "r²SCAN+rVV10 relaxation of a slab in our DFT code, 8 runs (90 to 118 atoms): 730 to 5,013 s each on 16 vCPUs (Intel Xeon).", "r²SCAN+rVV10 single point of a slab in our DFT code, 2 runs (118 atoms): 730 to 1,733 s each on 60 vCPUs (AMD EPYC, Intel Xeon).", "r²SCAN+rVV10 single point of a slab in our DFT code, 2 runs (90 atoms): 343 to 783 s each on 16 vCPUs (Intel Xeon).", "r²SCAN+rVV10 relaxation of a slab in our DFT code (28 atoms): 365 s on 16 vCPUs (Intel Xeon).", "r²SCAN+rVV10 single point of a slab in our DFT code (28 atoms): 115 s on 16 vCPUs (Intel Xeon)."]}